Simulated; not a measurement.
{"formula": "C18H6Mn3O12", "space_group": "P2_1/c", "property": "magnetic ordering temperature, exchange couplings and magnons", "method": {"name": "r²SCAN+rVV10 fit to collinear orders' energies, with a classical Monte Carlo", "program": "The DFT code and UppASD 6.0.2", "known_error": "On insulators in our tests, it came within a quarter of the measured ordering temperature for 8 of 17, and was mostly too high."}, "notes": ["These values belong to the calculated collinear order, which may well not be the real one, and another order would have others.", "The couplings are from the energies of collinear orders, with the relaxed crystal held. 14 runs were made, in cells of up to 156 atoms. The k-meshes have 6 to 12 points.", "The Curie–Weiss temperature is much rougher than an ordering temperature, and can have the wrong sign where couplings compete.", "A coupling's neighbours are the number of such pairs that an atom of its first site has, on average.", "With the same couplings, quantum spins S would have mean-field and Curie–Weiss temperatures (S + 1)/S times as large as these classical ones.", "For Cr, Mn, Fe and Ni, r²SCAN's couplings are about 1.2 to 2.2 times too strong (judging by Alaei et al., arXiv:2504.15764). Classical spins order too low, which partly hides that in the temperature.", "An element's sites are numbered as they come in the structure.", "The remaining notes are on the crystal's structure and ground state.", "Without a U, the gap in r²SCAN+rVV10 of a compound with moments on an open d shell can be several times too narrow.", "r²SCAN+rVV10 can choose the wrong magnetic order, or give one to a crystal that really has none."], "caution": "Some of these results are doubtful; see the notes after them.", "values": {"curie_temperature_K": null, "mean_field_temperature_K": null, "curie_weiss_temperature_K": -73, "model_keeps_the_order": null, "magnon_bandwidth_meV": null, "mean_spins_with_what_they_induce_μB": {"Mn1": 5.0, "Mn2": 5.0}, "chief_couplings": [{"pair": "Mn1–Mn2", "distance_Å": 3.31, "neighbours": 2, "spins": "opposed", "J_meV": -6.36}, {"pair": "Mn1–Mn2", "distance_Å": 4.06, "neighbours": 2, "spins": "opposed", "J_meV": -2.96}, {"pair": "Mn1–Mn2", "distance_Å": 5.88, "neighbours": 2, "spins": "opposed", "J_meV": -0.77}, {"pair": "Mn1–Mn2", "distance_Å": 5.9, "neighbours": 2, "spins": "opposed", "J_meV": -1.86}, {"pair": "Mn2–Mn2", "distance_Å": 3.75, "neighbours": 2, "spins": "parallel", "J_meV": -1.72}, {"pair": "Mn2–Mn2", "distance_Å": 8.05, "neighbours": 1, "spins": "parallel", "J_meV": -0.11}, {"pair": "Mn1–Mn1", "distance_Å": 6.48, "neighbours": 2, "spins": "parallel", "J_meV": -0.68}]}, "structure": {"cell": {"a": 11.298, "b": 6.475, "c": 12.737, "beta": 124.5}, "sites": [["Mn", "2a", 0, 0, 0], ["Mn", "4e", 0.0961, 0.2155, 0.2731], ["H", "4e", 0.3837, 0.6587, 0.4285], ["H", "4e", 0.3734, 0.1624, 0.0281], ["H", "4e", 0.4388, 0.619, 0.0726], ["C", "4e", 0.1386, 0.6711, 0.2201], ["C", "4e", 0.1666, 0.6201, 0.9852], ["C", "4e", 0.2736, 0.658, 0.2259], ["C", "4e", 0.2877, 0.6448, 0.1232], ["C", "4e", 0.3044, 0.1479, 0.1968], ["C", "4e", 0.3967, 0.6571, 0.3506], ["C", "4e", 0.4262, 0.638, 0.1501], ["C", "4e", 0.4524, 0.1496, 0.226], ["C", "4e", 0.4678, 0.1563, 0.125], ["O", "4e", 0.048, 0.6854, 0.6608], ["O", "4e", 0.0491, 0.7201, 0.9374], ["O", "4e", 0.12, 0.547, 0.2864], ["O", "4e", 0.1905, 0.5021, 0.9216], ["O", "4e", 0.2039, 0.1162, 0.082], ["O", "4e", 0.2878, 0.1775, 0.2857]], "relaxed_in": "r²SCAN+rVV10", "starting_structure": "a measured one from the Crystallography Open Database"}, "ground_state": {"method": "r²SCAN+rVV10", "program": "dft", "energy_above_hull_meV_per_atom": 182, "magnetic_order": "ferrimagnetic", "kind_of_order_is_decided_in_this_method": false}, "notes_on_the_results": {"notes": ["They are fitted to E = −Σ J e·e over pairs of unit vectors, so a positive J favours parallel spins. There are 8 couplings, out to 8.0 Å, which take in those of longer bonds. Of the couplings, 1 is too small to tell from none, and taken as none. The fit has no separate term for 4 bonds within that reach, the shortest at 6.48 Å, so their couplings are either missing or taken in by others. The fit misses the energies by 0.04 meV per spin, where those energies span 16 meV per spin.", "All of one atom's couplings add up to: Mn1 +22.5, Mn2 +8.40 meV. In such a sum each counts as positive where it favours this order. In the model, parallel spins lie 16 meV per spin above this order, with the structure held.", "Cooled in UppASD, the model ends in another collinear order, 0.07 meV per spin below this order. That gain is 1.1% of the cooled state's energy. In that state the Mn2–Mn2 pairs at 8.05 Å that are parallel in this order have a mean cosine of −1.00. The gain is under twice what the fit misses its own energies by, so it doesn't show which state is really lower.", "In a classical Monte Carlo (UppASD) the cooled state orders at 23 K, against 56 K in mean field. Since that state isn't the collinear order that was calculated, neither of its temperatures is given as a value. In one direction its order has next to no stiffness, since its layers or chains are hardly coupled or since couplings cancel, and a lone layer or chain of such spins never quite orders. So the Monte Carlo's figure is only an estimate: the temperature at which the order spreads across the finite sample that was simulated, or across one of its layers. Whether and where the real crystal orders would depend on its anisotropy and on quantum fluctuations, which are left out. In a ferrimagnet the Curie–Weiss temperature describes only the susceptibility far above the transition, and says little about the transition itself.", "The remaining notes are on the crystal's structure and ground state.", "The magnetic order is undecided, since the lowest states are too close to rank with confidence.", "The gap depends on the order: in r²SCAN+rVV10 and on the same k-points, another state, with opposed spins and no net moment, has a gap that is 0.07 eV wider."]}, "run_times": {"this_property": ["r²SCAN+rVV10 single point, 14 runs (spin-polarised): from 16 s (78 atoms, 12 k-points) to 73 s (156 atoms, 8 k-points) on 16 vCPUs (AMD EPYC), summing to 7.6 min.", "UppASD, classical Heisenberg Monte Carlo temperature scan with the model's ground state (6 spins and 24 couplings per cell, supercells of some thousands of spins): 95 s on 16 vCPUs (AMD EPYC).", "Together these used 2.5 vCPU-hours."]}}